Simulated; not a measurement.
{"formula": "Nd2Mo2O7", "space_group": "I4_1/a", "property": "Raman spectrum", "method": {"name": "harmonic modes at Γ, from force constants by displacements in r²SCAN+U", "program": "Our DFT code, with our own scripts for the modes and their symmetries", "known_error": "In our tests on 11 magnets with a gap, ten of them with a U, half of 62 measured Raman lines were met within 1.2%, and nine in ten within 3.8%."}, "notes": ["Only a few kinds of bond are examined in naming a mode's motion, so it may also stretch others.", "Scattering by magnons is left out.", "Our tests of these vibrations against measurement had no crystal with a partly filled 4f shell in the core.", "The remaining notes are on the crystal's structure and ground state.", "Nd is calculated as trivalent, with its 4f electrons held in the core, so their moment and levels are left out. Its PAW file is pslibrary's, regenerated with an added f projector that was set by agreement with VASP.", "The gap in r²SCAN+U may be too narrow, but a U on Mo or W can also open a gap in a crystal that is really a metal.", "r²SCAN+U can choose the wrong magnetic order, or give one to a crystal that really has none.", "With a U, an order of the d orbitals can distort a crystal far more than it really does."], "structure": {"origin_choice": 2, "cell": {"a": 7.445, "c": 10.508}, "sites": [["Nd", "8c", 0, 0, 0], ["Mo", "8d", 0, 0, 0.5], ["O", "4a", 0, 0.25, 0.125], ["O", "8e", 0, 0.25, 0.4189], ["O", "16f", 0.2063, 0.0412, 0.6318]], "relaxed_in": "r²SCAN+U (U = 2.7 eV on Mo)", "starting_structure": "a calculated one from the Materials Project"}, "values": {"lines_allowed_by_symmetry": 15, "strongest_line_cm-1": null, "strongest_line_percent_of_area": null, "strongest_line_efficiency_1e-9_per_cm_per_sr": null, "total_efficiency_1e-9_per_cm_per_sr": null, "lines": [{"frequency_cm-1": 233, "symmetry": "Eg", "kinetic_energy_and_motion": "O 100%"}, {"frequency_cm-1": 259, "symmetry": "Ag", "kinetic_energy_and_motion": "O 100%"}, {"frequency_cm-1": 297, "symmetry": "Bg", "kinetic_energy_and_motion": "O 100%"}, {"frequency_cm-1": 314, "symmetry": "Ag", "kinetic_energy_and_motion": "O 100%"}, {"frequency_cm-1": 318, "symmetry": "Eg", "kinetic_energy_and_motion": "O 100%"}, {"frequency_cm-1": 357, "symmetry": "Bg", "kinetic_energy_and_motion": "O 100%"}, {"frequency_cm-1": 399, "symmetry": "Bg", "kinetic_energy_and_motion": "O 100%"}, {"frequency_cm-1": 408, "symmetry": "Eg", "kinetic_energy_and_motion": "O 100%"}, {"frequency_cm-1": 490, "symmetry": "Ag", "kinetic_energy_and_motion": "O 100%"}, {"frequency_cm-1": 527, "symmetry": "Eg", "kinetic_energy_and_motion": "O 100%; stretches Mo–O"}, {"frequency_cm-1": 559, "symmetry": "Bg", "kinetic_energy_and_motion": "O 100%"}, {"frequency_cm-1": 562, "symmetry": "Eg", "kinetic_energy_and_motion": "O 100%"}, {"frequency_cm-1": 575, "symmetry": "Ag", "kinetic_energy_and_motion": "O 100%; stretches Mo–O"}, {"frequency_cm-1": 697, "symmetry": "Bg", "kinetic_energy_and_motion": "O 100%; stretches Mo–O"}, {"frequency_cm-1": 699, "symmetry": "Eg", "kinetic_energy_and_motion": "O 100%; stretches Mo–O"}], "optical_modes_by_where_symmetry_allows_them": {"Raman": "4Ag + 5Bg + 6Eg", "infrared": "10Au + 11Eu", "neither Raman nor infrared": "10Bu"}}, "ground_state": {"method": "r²SCAN+U", "program": "our DFT code", "energy_above_hull_meV_per_atom": 0, "magnetic_order_without_4f_moments": "ferromagnetic"}, "notes_on_the_results": {"notes": ["The lines' areas aren't calculated. Our DFT code gives a magnet's only in a GGA, and in PBEsol without a U this one has no gap, or almost none.", "A separate calculation of its harmonic spectrum, by frozen waves, found no imaginary mode at its own wavevectors.", "The remaining notes are on the crystal's structure and ground state.", "The crystal's relaxation began in space group Fd-3m with 22 atoms in the primitive cell, and didn't keep that symmetry.", "The gap depends on the magnetic order: on the k-points of the final runs in r²SCAN+U, an order with opposed spins at +15.4 meV per Mo has a gap about 0.3 eV wider than the given order's."]}, "run_times": {"this_property": ["Our DFT code, r²SCAN+U finite-difference Γ-point phonons with their ground state, 2 runs (22 atoms, spin-polarised): 9.0 min (75 k-points) and 25 min (300 k-points) on 16 vCPUs (AMD EPYC).", "Our DFT code, PBEsol single point (22 atoms, 3×3×3 k-mesh, spin-polarised): 6 s on 4 vCPUs (AMD EPYC).", "Together these used 9.2 vCPU-hours."]}}